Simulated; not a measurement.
{"formula": "Ca3UO6", "space_group": "P2_1/c", "property": "elastic stiffness", "method": {"name": "r²SCAN, from the stresses under strains of about 1% with the atoms relaxed, at 0 K", "program": "dft", "known_error": "In our tests of r²SCAN on semiconductors and insulators without moments, the bulk modulus was typically 6% from the measured one (167 crystals), and the shear modulus 4%, mostly too high (57)."}, "notes": ["The constants are the independent ones, in Voigt's notation, with x along a and y in the plane of a and b.", "The first three moduli are a polycrystal's, as Hill's means of Reuss's and Voigt's bounds, and they give the sound speeds and the Debye temperature. The hydrostatic bulk modulus is a single crystal's, in the limit of zero pressure. The minimum conductivity is Cahill's estimate of what vibrations alone would carry in the same solid fully disordered, at high temperature, and isn't the crystal's.", "An elastically stable crystal can still have unstable vibrations.", "The values leave out spin–orbit coupling.", "The remaining notes are on the crystal's structure and ground state.", "A real form can lie above another if it is made at high pressure or temperature. DFT can also misrank two forms, as r²SCAN puts rutile above anatase, and hcp Co above bcc.", "Where empty 5f levels set the gap, that in r²SCAN can be far narrower than a hybrid functional's, and we haven't tested it against measurement.", "With spin–orbit coupling a gap in r²SCAN is usually too narrow, so it needn't be nearer the real one than the gap without."], "caution": "The crystal's structure or ground state is in some doubt; see the notes after the results.", "values": {"bulk_modulus_GPa": 113, "shear_modulus_GPa": 52.8, "young_modulus_GPa": 137, "poisson_ratio": 0.3, "elastically_stable": true, "elastic_constants_GPa": {"C11": 189, "C12": 77.7, "C13": 73.7, "C22": 221, "C23": 75.2, "C33": 160, "C44": 57.5, "C55": 48.9, "C66": 47.9, "C15": -6.0, "C25": -5.2, "C35": 11.0, "C46": -2.0}, "density_g_per_cm3": 5.34, "hydrostatic_bulk_modulus_GPa": 111, "bulk_modulus_bounds_GPa": [111, 114], "shear_modulus_bounds_GPa": [51.9, 53.7], "universal_anisotropy_index": 0.19, "bulk_over_shear_modulus": 2.13, "young_moduli_along_x_y_z_GPa": [143, 172, 116], "linear_compressibilities_along_x_y_z_per_TPa": [2.85, 2.17, 3.95], "longitudinal_sound_speed_km_per_s": 5.85, "transverse_sound_speed_km_per_s": 3.14, "mean_sound_speed_km_per_s": 3.51, "debye_temperature_K": 432, "minimum_lattice_thermal_conductivity_W_per_m_K": 1.2}, "structure": {"cell": {"a": 5.713, "b": 5.954, "c": 10.013, "beta": 123.97}, "sites": [["Ca", "2a", 0, 0, 0], ["Ca", "4e", 0.224, 0.0541, 0.7409], ["U", "2d", 0.5, 0, 0.5], ["O", "4e", 0.1482, 0.1786, 0.4444], ["O", "4e", 0.2398, 0.7145, 0.4172], ["O", "4e", 0.3979, 0.0705, 0.2677]], "relaxed_in": "r²SCAN", "starting_structure": "a calculated one from the Materials Project"}, "ground_state": {"method": "r²SCAN", "program": "dft", "energy_above_hull_meV_per_atom": 25, "magnetic_order": "none"}, "notes_on_the_results": {"notes": ["The remaining notes are on the crystal's structure and ground state.", "The crystal lies 25 meV per atom above another structure of this formula, one from the Materials Project in space group R-3."]}, "run_times": {"this_property": ["r²SCAN relaxation in a fixed cell for the elastic constants, 9 runs (20 atoms, 72 k-points): from 68 s (6 steps) to 3.9 min (7 steps) on 4 vCPUs, summing to 20 min."]}}